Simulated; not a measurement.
{"formula": "Mg5Au6Al", "space_group": "Immm", "property": "relaxed structure and formation energy", "method": {"name": "r²SCAN", "program": "our DFT code", "known_error": "On alloys and other crystals with few anions or none in our tests, it missed measured formation enthalpies by 0.05 eV per atom and volumes by 1.5% on average. Its competing phases and elements may have used any of our builds. Put on one zero, their energies agreed within 0.13 meV per atom in nine of ten, but about one magnetic run in fifty ended in another state."}, "notes": ["A learned potential took the relaxation's first steps, and DFT finished it. No distortion of lower symmetry was looked for, except any that an order of spins or orbitals brings, so the crystal may be unstable against one.", "The values with spin–orbit coupling rest on a further run, with no atom moved. All the others leave it out. In our tests on six compounds, our DFT code and VASP differed by 0.01 eV per atom on average in the coupling's effect on the formation energy.", "The hull is built from a list of measured and predicted phases of these elements, in the same method. Most of those were relaxed by a learned potential and then loosely by DFT, which in a few left the potential's cell as it was.", "In our tests the cohesive energies of 22 transition metals missed by 0.4 eV per atom on average, and a compound carries its elements' errors in proportion.", "The states at the Fermi level are averaged over about 0.1 eV.", "A label such as Mg1 counts that element's sites, in the structure's order.", "The formation energy is relative to hcp Mg, fcc Au and fcc Al.", "Our list of phases has no other structure of this formula, so none was compared."], "values": {"formation_energy_eV_per_atom": -0.579, "energy_above_hull_meV_per_atom": 6, "cohesive_energy_eV_per_atom": 3.3, "band_gap_eV": 0.0, "states_at_fermi_level_per_eV_per_atom": 0.26, "unenhanced_sommerfeld_coefficient_mJ_per_K2_per_mol_of_atoms": 0.62, "density_g_per_cm3": 10.68, "volume_Å3_per_atom": 17.24, "magnetic_order": "none", "formation_energy_with_spin_orbit_eV_per_atom": -0.591, "band_gap_with_spin_orbit_eV": 0.0, "states_at_fermi_level_with_spin_orbit_per_eV_per_atom": 0.27, "dimensions_of_bonding": 3, "is_polar": false, "nearest_neighbours_Å": {"Au–Al": 2.71, "Mg–Au": 2.79}, "neighbours": {"Mg1": "8 Au (4 at 2.79 and 4 at 2.89 Å) and 4 Mg at 3.21 Å", "Mg2": "8 Au (4 at 2.79 and 4 at 2.84 Å), 4 Mg (2 at 3.18 and 2 at 3.31 Å) and 2 Al at 3.31 Å", "Mg3": "8 Au (6 at 2.86 and 2 at 2.88 Å) and 6 Mg (2 at 3.18, 2 at 3.21 and 2 at 3.31 Å)", "Au1": "2 Al at 2.75 Å, 6 Mg (2 at 2.84, 2 at 2.86 and 2 at 2.89 Å) and 5 Au (1 at 3.08 and 4 at 3.17 Å)", "Au2": "1 Al at 2.71 Å, 7 Mg at 2.79 to 2.88 Å and 3 Au (2 at 3.17 and 1 at 3.18 Å)", "Al": "8 Au (4 at 2.71 and 4 at 2.75 Å) [cube]"}, "lowest_mixture_of_other_formulas": [{"formula": "MgAu", "space_group": "Pm-3m", "share_of_atoms": 0.667, "formation_energy_eV_per_atom": -0.61, "structure_is_from": "the Materials Project"}, {"formula": "MgAu2Al", "space_group": "P6_3/mmc", "share_of_atoms": 0.333, "formation_energy_eV_per_atom": -0.532, "structure_is_by_analogy": true}], "energy_above_that_mixture_meV_per_atom": 6}, "structure": {"cell": {"a": 4.567, "b": 6.611, "c": 13.706}, "sites": [["Mg", "2a", 0, 0, 0], ["Mg", "4i", 0, 0, 0.3256], ["Mg", "4j", 0.5, 0, 0.1645], ["Au", "4h", 0, 0.2331, 0.5], ["Au", "8l", 0, 0.2597, 0.1601], ["Al", "2d", 0.5, 0, 0.5]], "relaxed_in": "r²SCAN", "before_relaxation": {"source": "a calculated one from the Alexandria database", "space_group": "Immm", "cell": {"a": 4.645, "b": 6.596, "c": 13.891}, "sites": [["Mg", "2a", 0, 0, 0], ["Mg", "4i", 0, 0, 0.3257], ["Mg", "4j", 0.5, 0, 0.165], ["Au", "4h", 0, 0.2346, 0.5], ["Au", "8l", 0, 0.2587, 0.1608], ["Al", "2d", 0.5, 0, 0.5]]}}, "notes_on_the_results": {"notes": ["The relaxed crystal is itself among the listed phases, one from Alexandria.", "No lower state came from starting with parallel spins."]}, "run_times": {"relaxation_and_ground_state": ["The learned potential PET-MAD, first guess at the structure, which DFT may not use (12 atoms): 8 s on 4 vCPUs (AMD EPYC).", "Our DFT code, r²SCAN single point, 4 runs (12 atoms): from 14 s (160 k-points, light settings) to 22 s (160 k-points, spin-polarised, light settings) on 4 vCPUs (AMD EPYC), summing to 71 s.", "Our DFT code, r²SCAN single point (12 atoms, 432 k-points): 9 s on 16 vCPUs (AMD EPYC).", "Our DFT code, r²SCAN relaxation, 2 runs (12 atoms): 10 s (192 k-points, 6 steps) and 13 s (432 k-points, 5 steps) on 16 vCPUs (AMD EPYC).", "Our DFT code, r²SCAN single point with band energies (12 atoms, 192 k-points, bands at 171 k-points): 13 s on 16 vCPUs (AMD EPYC).", "Our DFT code, r²SCAN single point with density of states (12 atoms, 135 k-points, 1,080-point k-mesh for the density of states): 12 s on 16 vCPUs (AMD EPYC).", "Our DFT code, r²SCAN+SOC single point with density of states (12 atoms, 135 k-points, 1,080-point k-mesh for the density of states): 52 s on 16 vCPUs (AMD EPYC).", "Together these used 34 vCPU-minutes."]}}